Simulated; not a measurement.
{"formula": "Mg8PbBi6", "space_group": "R-3", "property": "Bader charges", "method": {"name": "r²SCAN+rVV10, with Bader's analysis of the density", "program": "our DFT code", "known_error": "In our tests on over 100 crystals, our DFT code's and VASP's mean charges of an element differed by 0.01 e in the median, and by about 0.3 e at most, in perchlorates, where our DFT code's match a calculation with all the electrons."}, "notes": ["A Bader charge is not an oxidation state: in a salt it's usually smaller, and in an alloy it also counts how the atoms share the space.", "Our own script averages the atoms' charges, and gives any maximum of the density on a bond between two like atoms of a non-metal or metalloid to those atoms.", "The values leave out spin–orbit coupling.", "The remaining notes are on the crystal's structure and ground state.", "The ground state's two gaps alone don't show whether spin–orbit coupling has inverted the bands.", "Without spin–orbit coupling, the gap in r²SCAN+rVV10 of a compound of Pb, Bi or Po can be far wider than the real one, as it is in PbTe and Bi₂Te₃.", "With spin–orbit coupling a gap in r²SCAN+rVV10 is usually too narrow, unless the bands are inverted, so it needn't be nearer the real one than the gap without."], "structure": {"cell": {"a": 8.132, "c": 22.453}, "sites": [["Mg", "6c", 0, 0, 0.3345], ["Mg", "18f", 0.0061, 0.3223, 0.1241], ["Pb", "3a", 0, 0, 0], ["Bi", "18f", 0.005, 0.3507, 0.9237]], "relaxed_in": "r²SCAN+rVV10", "starting_structure": "a calculated one from the Alexandria database"}, "values": {"mean_charges_e": {"Mg": 1.52, "Pb": 0.49, "Bi": -2.1}, "mean_basin_volumes_Å3": {"Mg": 8.4, "Pb": 28.8, "Bi": 55.4}}, "ground_state": {"method": "r²SCAN+rVV10", "program": "our DFT code", "energy_above_hull_meV_per_atom": 1, "magnetic_order": "none"}, "run_times": {"this_property": ["Our DFT code, r²SCAN+rVV10 single point with Bader charges (15 atoms, 98 k-points): 18 s on 16 vCPUs (Intel Xeon)."]}}